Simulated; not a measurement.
{"material": "Nb₅Si₃ on InGaP₂(001)", "family": "metallic compounds on III–V and II–VI semiconductors", "design": {"semiconductor": "InGaP2", "face": "(001)", "contact": "Nb5Si3"}, "name": "Nb₅Si₃ on InGaP₂(001)", "semiconductor": "InGaP2", "semiconductor_face": "(001)", "contact": "Nb5Si3", "contact_structure": "relaxed from COD 1528784", "contact_space_group": "I4/mcm", "spin": "none, so any magnetic order is left out", "terminating_element": null, "segregated_element": null, "method": "Periodic cells of alternating semiconductor and contact, each with two interfaces and its own orientation of the contact, which takes the strain. The learned potential PET-MAD chose each cell's endings and arrangement. Our DFT code then relaxed all but the semiconductor's middle in r²SCAN (PAW, 480 eV). A barrier joins r²SCAN's Fermi level to the bulk's HSE06 band edges through the electrostatic potential in that middle, with spin–orbit coupling in the valence edge. It and the interface energy are means of the cell's two interfaces. The interface energy is against the bulk semiconductor and the strained contact, whose strain energy is the learned potential's, at the chemical potentials given, which are in the middle of any range that is left free, and against the pure element for any added atoms. That with no reservoir has each cell at the potentials that favour it least, of those that the two crystals allow with the difference between the two mixed elements held as given. A relaxation has settled once its forces are under 0.12 eV/Å and the next step promises under 0.03 eV, or once they are under 0.35 eV/Å and two steps have gained under 0.03 eV.", "check_against_measurements": {"summary": "This method failed its comparison with measurements on such contacts. Against 47 published barriers of cleanly laid contacts on III–V crystals, nearly all pure metals and two on an antimony-covered face, it was 0.30 eV off (root mean square), and 0.19 eV too low on average. The difference between two contacts on one crystal was 0.22 eV off, which is worse than the 0.17 eV of predicting none, though the difference between two semiconductors under one metal did beat that. These compounds, the ordered alloys and interface energies are unchecked. So these values are this method's, and aren't known to be a real contact's.", "properties": {}}, "notes": ["with one cell, the barrier is that of the arrangement found, and another search could give a different one", "every interface is clean and at 0 K; the search lets the outer 3 to 4 Å of each crystal mix, which for a reactive metal can take up most or all of the contact, as that may be only 11 Å thick", "the search is short and can miss the lowest arrangement, and the barriers have no image lowering or band bending", "the k-mesh is shifted to leave out the zone's centre, so states at a band's very edge aren't sampled; a negative barrier means that the Fermi level lies in the band, and its size is rough", "VASP supplied the band edges' small steps from the k-mesh to the true extrema, and the spin–orbit shift", "the two mixed elements' chemical potentials differ as the energies of formation of InP and GaP do, or as nearly as the contact allows", "InGaP₂ is an ordered crystal, which stands for the alloy with equal parts"], "caution": "Some of these results are doubtful; see the notes after them.", "electron_barrier_eV": 0.6, "hole_barrier_eV": 1.14, "hse06_band_gap_eV": 1.73, "interface_energy_J_per_m2": 0.62, "interface_energy_with_no_reservoir_J_per_m2": 1.37, "values_are": "means over the cells", "cells_without_a_result": 0, "barrier_standard_error_eV": 0.14, "barrier_standard_error_is": "from the 0.14 eV by which such a contact's cells usually scatter", "chemical_potentials_against_the_elements_eV": {"In": -0.35, "Ga": -0.64, "P": -0.35, "Nb": -0.59, "Si": -0.98}, "cells": [{"contact_face": "(001)", "contact_strains_percent": [-3.9, -3.9], "area_angstrom2": 80.1, "formula": "Ga20In20Nb48P48Si24", "electron_barrier_eV": 0.6, "hole_barrier_eV": 1.14, "interface_energy_J_per_m2": 0.62, "rough_electron_barriers_at_the_semiconductors_upper_and_lower_faces_from_the_field_in_its_middle_eV": [0.69, 0.5], "k_mesh": [4, 4, 1], "largest_force_eV_per_angstrom": 0.061, "relaxation_settled": true, "thickest_mixed_layer_angstrom": 0.0, "contact_atoms": 72, "contact_atoms_over_3.6_angstrom_from_the_semiconductors": 49, "structure_from_the_learned_potential": {"lattice_angstrom": [[4.002, 8.004, 0.0], [-8.004, 4.002, 0.0], [2.014, -2.014, 38.585]], "species": ["Nb", "Nb", "Nb", "Nb", "Nb", "Nb", "Nb", "Nb", "Si", "Si", "Si", "Si", "Nb", "Nb", "Nb", "Nb", "Nb", "Nb", "Nb", "Nb", "P", "P", "P", "P", "P", "P", "In", "In", "In", "In", "In", "P", "P", "P", "P", "P", "Ga", "Ga", "Ga", "Ga", "Ga", "P", "P", "P", "P", "P", "In", "In", "In", "In", "In", "P", "P", "P", "P", "P", "Ga", "Ga", "Ga", "Ga", "Ga", "P", "P", "P", "P", "P", "In", "In", "In", "In", "In", "P", "P", "P", "P", "P", "Ga", "Ga", "Ga", "Ga", "Ga", "P", "P", "P", "P", "P", "In", "In", "In", "In", "In", "P", "P", "P", "P", "P", "Ga", "Ga", "Ga", "Ga", "Ga", "P", "P", "P", "P", "P", "P", "P", "Nb", "Nb", "Nb", "Nb", "Nb", "Nb", "Nb", "Nb", "Nb", "Si", "Si", "Si", "Si", "Si", "Si", "Si", "Si", "Nb", "Nb", "Nb", "Nb", "Nb", "Nb", "Nb", "Nb", "Nb", "Nb", "Nb", "Si", "Si", "Si", "Si", "Nb", "Nb", "Nb", "Nb", "Nb", "Nb", "Nb", "Nb", "Nb", "Nb", "Nb", "Nb", "Si", "Si", "Si", "Si", "Si", "Si", "Si", "Si"], "cartesian_positions_angstrom": [[-0.346, 6.317, -15.61], [-3.681, 9.688, -15.608], [2.309, 8.348, -15.584], [1.671, 3.656, -15.585], [-3.7, 6.329, -15.57], [-0.324, 9.678, -15.569], [-6.358, 4.335, -15.552], [-1.668, 3.664, -15.548], [-2.013, 8.006, -14.525], [-4.013, 4.001, -14.463], [1.988, 6.003, -14.363], [-0.008, 1.998, -14.306], [0.252, 7.643, -13.171], [-4.278, 8.376, -13.17], [0.346, 4.337, -13.144], [3.633, 7.66, -13.14], [-5.666, 5.655, -13.059], [-2.353, 2.347, -13.058], [-2.375, 5.675, -13.047], [-1.648, 10.33, -13.04], [-4.01, 4.001, -12.085], [-2.013, 8.002, -11.929], [-5.903, 7.815, -11.432], [1.881, 8.194, -11.43], [-6.77, 4.002, -11.383], [-1.256, 4.012, -11.379], [2.013, 6.006, -10.008], [-1.991, 9.932, -9.949], [-2.001, 6.093, -9.945], [-6.017, 5.918, -9.766], [-1.99, 2.092, -9.768], [-4.009, 9.976, -8.386], [0.021, 6.042, -8.389], [-3.961, 5.979, -8.326], [-0.038, 10.04, -8.322], [-0.001, 2.005, -8.25], [-3.999, 4.009, -6.987], [-4.007, 8.005, -7.036], [-0.002, -0.039, -7.019], [0.006, 4.053, -7.022], [0.01, 8.014, -7.036], [-6.007, 3.999, -5.719], [2.006, 4.008, -5.729], [2.0, 7.998, -5.727], [-1.99, 4.005, -5.719], [-1.998, 8.004, -5.739], [-2.001, 10.005, -4.164], [-6.003, 6.003, -4.164], [2.001, 6.003, -4.164], [-2.001, 2.001, -4.164], [-2.001, 6.003, -4.164], [0.0, 10.005, -2.616], [-4.002, 6.003, -2.616], [-4.002, 10.005, -2.616], [0.0, 2.001, -2.616], [0.0, 6.003, -2.616], [-4.002, 4.002, -1.308], [-4.002, 8.004, -1.308], [0.0, 0.0, -1.308], [0.0, 4.002, -1.308], [0.0, 8.004, -1.308], [-6.003, 4.002, 0.0], [2.001, 4.002, 0.0], [2.001, 8.004, 0.0], [-2.001, 4.002, 0.0], [-2.001, 8.004, 0.0], [-2.001, 10.005, 1.549], [-6.003, 6.003, 1.549], [2.001, 6.003, 1.549], [-2.001, 2.001, 1.549], [-2.001, 6.003, 1.549], [0.0, 10.005, 3.098], [-4.002, 6.003, 3.098], [-4.002, 10.005, 3.098], [0.0, 2.001, 3.098], [0.0, 6.003, 3.098], [-4.002, 4.002, 4.406], [-4.002, 8.004, 4.406], [0.0, 0.0, 4.406], [0.0, 4.002, 4.406], [0.0, 8.004, 4.406], [-6.002, 3.996, 5.718], [2.001, 4.025, 5.722], [1.997, 7.998, 5.708], [-1.996, 3.997, 5.709], [-2.0, 7.971, 5.723], [-2.003, 1.996, 7.236], [-6.043, 6.019, 7.24], [-1.966, 9.981, 7.243], [2.022, 6.028, 7.288], [-2.027, 5.968, 7.289], [-4.066, 5.957, 8.809], [-3.945, 10.026, 8.811], [-0.002, 5.989, 8.822], [-3.972, 2.005, 8.824], [-0.033, 1.97, 8.822], [-4.0, 7.99, 10.061], [-0.043, 3.98, 10.087], [0.044, 7.997, 10.088], [-7.833, 4.01, 10.165], [-4.176, 3.969, 10.166], [-2.202, 4.715, 11.3], [2.197, 7.273, 11.302], [-1.983, 8.229, 11.365], [-6.018, 7.756, 11.367], [-6.003, 3.988, 12.052], [-2.0, 1.989, 12.321], [0.0, 5.992, 12.478], [-0.37, 3.682, 13.034], [0.374, 8.301, 13.042], [-0.334, 0.316, 13.122], [-3.667, 3.659, 13.124], [2.318, 5.58, 13.137], [-2.316, 6.404, 13.139], [-5.663, 6.268, 13.261], [-2.341, 9.713, 13.263], [-2.001, 1.986, 14.978], [0.467, 1.958, 15.003], [-0.469, 10.02, 15.005], [-3.998, 5.487, 15.008], [-4.008, 10.49, 15.008], [-1.946, 4.461, 15.019], [1.947, 7.517, 15.021], [1.499, 4.008, 15.037], [-1.502, 7.972, 15.04], [-0.001, 5.99, 15.051], [-4.003, 7.989, 15.06], [-6.005, 3.988, 15.08], [-2.335, 6.311, 16.855], [-0.347, 0.319, 16.857], [0.325, 8.338, 16.882], [-5.677, 6.32, 16.846], [-0.323, 3.644, 16.883], [-2.326, 9.664, 16.847], [2.336, 5.667, 16.857], [-3.654, 3.656, 16.86], [-4.001, 7.992, 18.082], [-2.0, 1.989, 18.118], [0.0, 5.99, 18.108], [-6.002, 3.99, 18.084], [-1.664, 7.668, 19.341], [0.342, 1.659, 19.336], [-4.326, 5.649, 19.335], [1.678, 7.656, 19.342], [-3.675, 10.334, 19.336], [-1.676, 4.325, 19.343], [1.665, 4.31, 19.343], [-4.342, 2.315, 19.338], [-4.003, 7.988, 21.162], [-2.001, 1.985, 21.178], [0.0, 5.986, 21.169], [-6.002, 3.985, 21.176], [2.487, 5.961, 21.164], [-3.521, 3.95, 21.172], [-2.488, 6.015, 21.164], [3.52, 8.025, 21.173], [-2.032, 9.511, 21.169], [-0.034, 3.496, 21.171], [-5.972, 6.464, 21.169], [0.034, 8.478, 21.171]]}, "structure_relaxed_in_r2scan": {"lattice_angstrom": [[4.002, 8.004, 0.0], [-8.004, 4.002, 0.0], [2.013, -2.014, 38.595]], "species": ["Nb", "Nb", "Nb", "Nb", "Nb", "Nb", "Nb", "Nb", "Si", "Si", "Si", "Si", "Nb", "Nb", "Nb", "Nb", "Nb", "Nb", "Nb", "Nb", "P", "P", "P", "P", "P", "P", "In", "In", "In", "In", "In", "P", "P", "P", "P", "P", "Ga", "Ga", "Ga", "Ga", "Ga", "P", "P", "P", "P", "P", "In", "In", "In", "In", "In", "P", "P", "P", "P", "P", "Ga", "Ga", "Ga", "Ga", "Ga", "P", "P", "P", "P", "P", "In", "In", "In", "In", "In", "P", "P", "P", "P", "P", "Ga", "Ga", "Ga", "Ga", "Ga", "P", "P", "P", "P", "P", "In", "In", "In", "In", "In", "P", "P", "P", "P", "P", "Ga", "Ga", "Ga", "Ga", "Ga", "P", "P", "P", "P", "P", "P", "P", "Nb", "Nb", "Nb", "Nb", "Nb", "Nb", "Nb", "Nb", "Nb", "Si", "Si", "Si", "Si", "Si", "Si", "Si", "Si", "Nb", "Nb", "Nb", "Nb", "Nb", "Nb", "Nb", "Nb", "Nb", "Nb", "Nb", "Si", "Si", "Si", "Si", "Nb", "Nb", "Nb", "Nb", "Nb", "Nb", "Nb", "Nb", "Nb", "Nb", "Nb", "Nb", "Si", "Si", "Si", "Si", "Si", "Si", "Si", "Si"], "cartesian_positions_angstrom": [[-0.335, 6.323, -15.614], [-3.686, 9.69, -15.613], [2.32, 8.348, -15.589], [1.663, 3.663, -15.59], [-3.693, 6.32, -15.578], [-0.328, 9.693, -15.579], [-6.349, 4.342, -15.548], [-1.673, 3.666, -15.547], [-2.011, 8.007, -14.559], [-4.011, 4.004, -14.421], [1.99, 6.006, -14.375], [-0.01, 2.002, -14.329], [0.255, 7.685, -13.22], [-4.274, 8.336, -13.216], [0.337, 4.346, -13.162], [3.648, 7.66, -13.159], [-5.687, 5.625, -13.036], [-2.335, 2.383, -13.034], [-2.339, 5.701, -13.068], [-1.679, 10.311, -13.067], [-4.01, 4.005, -12.02], [-2.009, 8.006, -11.889], [-5.899, 7.808, -11.434], [1.878, 8.2, -11.432], [-6.804, 3.936, -11.353], [-1.214, 4.075, -11.353], [2.006, 6.004, -9.994], [-1.988, 9.892, -9.934], [-2.014, 6.124, -9.932], [-6.022, 5.876, -9.803], [-1.985, 2.13, -9.804], [-4.01, 9.966, -8.377], [0.011, 6.044, -8.381], [-3.985, 5.969, -8.331], [-0.019, 10.042, -8.33], [-0.002, 2.002, -8.265], [-4.002, 4.003, -6.993], [-4.018, 7.994, -7.038], [-0.004, -0.036, -7.027], [0.003, 4.041, -7.028], [0.015, 8.015, -7.04], [-6.012, 4.0, -5.712], [2.0, 4.007, -5.717], [2.001, 8.0, -5.717], [-1.993, 4.005, -5.712], [-2.001, 8.004, -5.734], [-2.001, 10.005, -4.164], [-6.003, 6.003, -4.164], [2.001, 6.003, -4.164], [-2.001, 2.001, -4.164], [-2.001, 6.003, -4.164], [0.0, 10.005, -2.616], [-4.002, 6.003, -2.616], [-4.002, 10.005, -2.616], [0.0, 2.001, -2.616], [0.0, 6.003, -2.616], [-4.002, 4.002, -1.308], [-4.002, 8.004, -1.308], [0.0, 0.0, -1.308], [0.0, 4.002, -1.308], [0.0, 8.004, -1.308], [-6.003, 4.002, 0.0], [2.001, 4.002, 0.0], [2.001, 8.004, 0.0], [-2.001, 4.002, 0.0], [-2.001, 8.004, 0.0], [-2.001, 10.005, 1.549], [-6.003, 6.003, 1.549], [2.001, 6.003, 1.549], [-2.001, 2.001, 1.549], [-2.001, 6.003, 1.549], [0.0, 10.005, 3.098], [-4.002, 6.003, 3.098], [-4.002, 10.005, 3.098], [0.0, 2.001, 3.098], [0.0, 6.003, 3.098], [-4.002, 4.002, 4.406], [-4.002, 8.004, 4.406], [0.0, 0.0, 4.406], [0.0, 4.002, 4.406], [0.0, 8.004, 4.406], [-6.003, 4.0, 5.711], [2.0, 4.028, 5.716], [1.994, 8.01, 5.707], [-1.995, 3.991, 5.707], [-2.0, 7.972, 5.716], [-2.001, 1.998, 7.265], [-6.05, 6.021, 7.246], [-1.952, 9.981, 7.245], [2.009, 6.034, 7.286], [-2.008, 5.966, 7.286], [-4.057, 5.946, 8.789], [-3.945, 10.05, 8.788], [0.001, 5.996, 8.838], [-3.978, 1.996, 8.848], [-0.023, 1.993, 8.848], [-4.0, 7.998, 9.994], [-0.035, 3.994, 10.146], [0.038, 7.997, 10.146], [-7.801, 4.02, 10.163], [-4.203, 3.971, 10.162], [-2.222, 4.787, 11.278], [2.226, 7.201, 11.278], [-2.051, 8.274, 11.344], [-5.95, 7.716, 11.344], [-6.001, 3.992, 12.008], [-1.999, 1.991, 12.278], [0.002, 5.994, 12.439], [-0.385, 3.673, 13.011], [0.39, 8.314, 13.011], [-0.334, 0.278, 13.086], [-3.663, 3.705, 13.087], [2.334, 5.554, 13.148], [-2.33, 6.433, 13.148], [-5.661, 6.279, 13.282], [-2.338, 9.71, 13.282], [-1.999, 1.991, 14.947], [0.458, 1.953, 14.98], [-0.453, 10.033, 14.98], [-3.997, 5.496, 15.013], [-4.003, 10.492, 15.013], [-1.934, 4.46, 15.003], [1.938, 7.525, 15.003], [1.5, 4.009, 15.044], [-1.495, 7.977, 15.044], [0.002, 5.993, 15.019], [-4.0, 7.994, 15.118], [-6.001, 3.992, 15.126], [-2.332, 6.309, 16.88], [-0.342, 0.321, 16.875], [0.335, 8.334, 16.905], [-5.69, 6.326, 16.874], [-0.331, 3.651, 16.905], [-2.31, 9.661, 16.873], [2.337, 5.676, 16.88], [-3.655, 3.66, 16.875], [-4.0, 7.994, 18.095], [-1.999, 1.99, 18.124], [0.002, 5.992, 18.122], [-6.001, 3.991, 18.093], [-1.662, 7.666, 19.33], [0.343, 1.66, 19.332], [-4.327, 5.65, 19.321], [1.68, 7.661, 19.336], [-3.673, 10.337, 19.321], [-1.676, 4.324, 19.336], [1.667, 4.319, 19.33], [-4.34, 2.322, 19.332], [-4.0, 7.993, 21.152], [-1.999, 1.99, 21.178], [0.002, 5.992, 21.168], [-6.001, 3.991, 21.19], [2.492, 5.962, 21.165], [-3.521, 3.953, 21.176], [-2.488, 6.023, 21.165], [3.526, 8.032, 21.176], [-2.033, 9.518, 21.168], [-0.033, 3.501, 21.168], [-5.967, 6.469, 21.168], [0.038, 8.484, 21.168]]}}], "notes_on_the_results": {"notes": ["in cell 1 the two interfaces together are rich in the semiconductor's anions, as the search could choose among a face's endings and add atoms; a real contact with fewer to draw on could have another barrier", "the search could add or remove atoms at the chemical potentials given, as if from a reservoir, and the interface energy includes what that gained; had the two crystals been their only source, with pure elements left over or the alloy's proportions shifted, the same cells would give 1.37 J/m², or less if those elements reacted in turn", "along (001) this ordered alloy is a stack of pure planes, and the search tried only three of each face's four endings, so which parent compound's layer meets the contact, and a surplus of up to a plane, may come from that limit or from only a slight preference"]}, "run_times": ["structure search with the learned potential PET-MAD (160 atoms): 839 s on 16 vCPUs (AMD EPYC).", "r²SCAN relaxation in our DFT code (160 atoms): 202 s on 16 vCPUs (AMD EPYC).", "r²SCAN single point in our DFT code (160 atoms): 3,148 s on 16 vCPUs (Intel Xeon)."]}